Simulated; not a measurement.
{"formula": "Ni7Sb3", "space_group": "C2/m", "property": "relaxed structure and formation energy", "method": {"name": "r²SCAN", "program": "dft", "known_error": "On compounds other than oxides and halides in our tests, it missed measured formation enthalpies by 0.06 eV per atom and volumes by 1.6% on average. Its competing phases and elements may have used any of our builds. Put on one zero, their energies agreed within 0.13 meV per atom in nine of ten, but about one magnetic run in fifty ended in another state."}, "notes": ["A learned potential took the relaxation's first steps, and DFT finished it. No distortion of lower symmetry was looked for, except any that an order of spins or orbitals brings, so the crystal may be unstable against one.", "The values with spin–orbit coupling rest on a further run, with no atom moved. All the others leave it out.", "The hull is built from a list of measured and predicted phases of these elements, in the same method. Most of those were relaxed by a learned potential and then loosely by DFT, which in a few left the potential's cell as it was.", "In our tests the cohesive energies of 22 transition metals missed by 0.4 eV per atom on average, and a compound carries its elements' errors in proportion.", "The states at the Fermi level are averaged over about 0.1 eV.", "A label such as Ni1 counts that element's sites, in the structure's order.", "The formation energy is relative to ferromagnetic fcc Ni and rhombohedral Sb.", "Our list of phases has no other structure of this formula, so none was compared."], "values": {"formation_energy_eV_per_atom": -0.033, "energy_above_hull_meV_per_atom": 120, "cohesive_energy_eV_per_atom": 4.05, "band_gap_eV": 0.0, "states_at_fermi_level_per_eV_per_atom": 0.64, "unenhanced_sommerfeld_coefficient_mJ_per_K2_per_mol_of_atoms": 1.5, "density_g_per_cm3": 9.61, "volume_Å3_per_atom": 13.41, "magnetic_order": "none", "formation_energy_with_spin_orbit_eV_per_atom": -0.029, "band_gap_with_spin_orbit_eV": 0.0, "states_at_fermi_level_with_spin_orbit_per_eV_per_atom": 0.63, "dimensions_of_bonding": 3, "is_polar": false, "nearest_neighbours_Å": {"Ni–Sb": 2.52, "Ni–Ni": 2.58}, "neighbours": {"Ni1": "4 Sb (2 at 2.60 and 2 at 2.62 Å) and 8 Ni (4 at 2.62 and 4 at 2.64 Å) [cuboctahedron]", "Ni2": "5 Sb at 2.52 to 2.63 Å and 5 Ni (2 at 2.62, 2 at 2.66 and 1 at 2.98 Å)", "Ni3": "8 Ni at 2.58 to 2.98 Å and 4 Sb (2 at 2.58 and 2 at 2.67 Å)", "Ni4": "7 Ni at 2.58 to 2.67 Å and 5 Sb (2 at 2.64, 2 at 2.68 and 1 at 3.01 Å)", "Sb1": "12 Ni at 2.57 to 2.67 Å [cuboctahedron]", "Sb2": "10 Ni (9 at 2.52 to 2.68 and 1 at 3.01 Å)"}, "shortest_distances_of_other_pairs_Å": {"Sb–Sb": 3.29}, "lowest_mixture_of_other_formulas": [{"formula": "NiSb", "space_group": "P6_3/mmc", "share_of_atoms": 0.6, "formation_energy_eV_per_atom": -0.255, "structure_is_from": "the Materials Project"}, {"formula": "Ni", "share_of_atoms": 0.4}], "energy_above_that_mixture_meV_per_atom": 120}, "structure": {"cell": {"a": 14.138, "b": 3.782, "c": 5.244, "beta": 106.98}, "sites": [["Ni", "2a", 0, 0, 0], ["Ni", "4i", 0.1897, 0, 0.6603], ["Ni", "4i", 0.4023, 0, 0.6795], ["Ni", "4i", 0.4057, 0, 0.1732], ["Sb", "2c", 0, 0, 0.5], ["Sb", "4i", 0.1919, 0, 0.163]], "relaxed_in": "r²SCAN", "before_relaxation": {"source": "a calculated one from the Alexandria database", "space_group": "C2/m", "cell": {"a": 14.3, "b": 3.831, "c": 5.3, "beta": 107.67}, "sites": [["Ni", "2a", 0, 0, 0], ["Ni", "4i", 0.1887, 0, 0.663], ["Ni", "4i", 0.4015, 0, 0.676], ["Ni", "4i", 0.4053, 0, 0.1683], ["Sb", "2c", 0, 0, 0.5], ["Sb", "4i", 0.1928, 0, 0.1677]]}}, "notes_on_the_results": {"notes": ["No lower state came from starting with parallel or opposed spins. The first, coarse run had moments, which died in the relaxation."]}, "run_times": {"relaxation_and_ground_state": ["The learned potential PET-OMat, first guess at the structure, which DFT may not use (10 atoms): 12 s on 4 vCPUs (AMD EPYC).", "r²SCAN single point, 2 runs (10 atoms): 22 s (240 k-points, light settings) and 27 s (72 k-points, spin-polarised) on 4 vCPUs (Intel Xeon).", "r²SCAN single point, 9 runs: from 12 s (10 atoms, 240 k-points, spin-polarised, light settings) to 48 s (20 atoms, 120 k-points, spin-polarised, light settings) on 16 vCPUs (Intel Xeon), summing to 3.1 min.", "r²SCAN relaxation, 3 runs (10 atoms): from 17 s (768 k-points, 4 steps) to 55 s (315 k-points, spin-polarised, 6 steps) on 16 vCPUs (Intel Xeon), summing to 1.9 min.", "r²SCAN single point with band energies (10 atoms, 405 k-points, bands at 432 k-points): 16 s on 16 vCPUs (Intel Xeon).", "r²SCAN single point with density of states (10 atoms, 162 k-points, 1,296-point k-mesh for the density of states): 13 s on 16 vCPUs (Intel Xeon).", "r²SCAN+SOC single point with density of states (10 atoms, 162 k-points, 1,296-point k-mesh for the density of states): 84 s on 16 vCPUs (Intel Xeon).", "Together these used 1.9 vCPU-hours."]}}